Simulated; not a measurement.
{"formula": "Li2ErSbS4", "space_group": "P2/m", "property": "refractive index and optical absorption", "method": {"name": "r²SCAN by independent particles, moved to HSE06's gap, without excitons, local fields, phonons or spin–orbit coupling", "program": "our DFT code", "known_error": "We have no test with 4f electrons held in the core, and in our tests on 54 other crystals with direct gaps over 1.2 eV, it missed the refractive index measured below the gap by 3% on average."}, "notes": ["If p, d or f levels of Sb form a band edge, spin–orbit coupling mixes them, which can shrink the spread between polarisations. The 4f electrons of Er are held in the core, so every transition from or to them is missing, and the real crystal can absorb light below these onsets.", "The onsets share the error of HSE06's gap. In our tests on six semiconductors with 4f electrons in the core, HSE06's gap was narrower than the measured one, mostly an edge of absorption, by 0.35 eV on average and by up to 0.6.", "Coordinates of k are in the reciprocal axes of the conventional cell.", "The remaining notes are on the crystal's structure and ground state.", "Er is calculated as trivalent, with its 4f electrons held in the core, so their moment and levels are left out. Its PAW file is pslibrary's, regenerated with an added f projector that was set by agreement with VASP.", "The gap in r²SCAN is typically 20 to 30% too narrow, by our tests.", "The ground state's values with spin–orbit coupling are our DFT code's without it, plus the changes that VASP finds in r²SCAN, since our DFT code can't add it with our PAW files that hold 4f electrons in the core."], "caution": "Some of these results are doubtful; see the notes after them.", "structure": {"cell": {"a": 6.579, "b": 3.871, "c": 6.763, "beta": 110.09}, "sites": [["Li", "1a", 0, 0, 0], ["Li", "1f", 0, 0.5, 0.5], ["Er", "1e", 0.5, 0.5, 0], ["Sb", "1g", 0.5, 0, 0.5], ["S", "2m", 0.252, 0, 0.7519], ["S", "2n", 0.2474, 0.5, 0.244]], "relaxed_in": "r²SCAN", "starting_structure": "a calculated one from the Alexandria database"}, "values": {"refractive_index_at_long_wavelengths": 2.79, "electronic_permittivity": 7.77, "refractive_index_at_589_nm": 3.1, "refractive_index_at_589_nm_by_polarisation": {"nearly perpendicular to the bc plane": 2.9, "along b": 3.18, "at 7° from c": 3.2}, "birefringence_at_long_wavelengths": 0.199, "birefringence_at_589_nm": 0.301, "abbe_number": null, "onset_of_direct_absorption_at_1_per_μm_eV": 2.5, "onset_above_band_gap_eV": 0.46, "onset_of_direct_absorption_at_10_per_μm_eV": 3.13, "direct_absorption_at_589_nm_per_μm": 0, "efficiency_of_an_ideal_solar_cell_0.5_μm_thick_by_direct_absorption_percent": 9.7}, "ground_state": {"method": "r²SCAN", "program": "our DFT code", "energy_above_hull_meV_per_atom": 30, "magnetic_order_without_4f_moments": "none"}, "notes_on_the_results": {"notes": ["Every transition is moved up by 0.33 eV, which makes the least direct gap 2.43 eV, as in HSE06. The band gap in HSE06 is 2.04 eV, and without phonons nothing is absorbed between the two.", "The transition across r²SCAN's least direct gap, at the zone-boundary point k = (0, 0, 0.5), is allowed: its Kane energy 2|p|²/m is 1.21 eV, as a mean over polarisations.", "Some polarisation reaches 1 per μm at 2.44 eV, and at 3.02 eV all of them do, a spread of 0.58 eV. The first polarisation lies nearly perpendicular to the ab plane and the last along b, 90° apart.", "Up to 9 eV, the mean ε₂, smoothed by 0.1 eV, has peaks of 11 at 3.5 eV, 13 at 4.8 eV and 7.0 at 7.4 eV.", "The mean index rises by 0.3499 from 656 to 486 nm, for an Abbe number of 6.0, which doesn't count, since the crystal absorbs at or near those wavelengths.", "Sunlight (AM1.5G) offers 13.7 mA/cm² above the band gap of 2.04 eV, of which a film 500 nm thick on a mirror, with no reflection at its front, absorbs 6.1 by direct transitions. With only the radiative loss of a perfect absorber with that gap, a film's efficiency would be 9.7%. With so indirect a gap a real film also absorbs with a phonon's help, as silicon does, and could be far more efficient.", "Spin–orbit coupling, which is left out, narrows the least direct gap by an estimated 0.05 eV, and may move the onsets by as much."]}, "run_times": {"this_property": ["Our DFT code, HSE06 single point with band energies (8 atoms, 54 k-points, bands at 7 k-points): 60 s on 16 vCPUs (Intel Xeon).", "Our DFT code, r²SCAN single point with independent-particle optics (8 atoms, 96 k-points, 65 bands, k·p interpolation between the k-points): 64 s on 4 vCPUs (AMD EPYC).", "Our DFT code, r²SCAN single point with independent-particle optics (8 atoms, 96 k-points, 1 k-point for the optics, 19 empty bands): 19 s on 4 vCPUs (AMD EPYC).", "Together these used 22 vCPU-minutes."]}}